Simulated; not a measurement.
{"property": "adsorption energy", "adsorbate": "Ti(NEtMe)4", "adsorbate_name": "tetrakis(ethylmethylamido)titanium", "adsorbate_formula": "C12H32N4Ti", "surface": "α-cristobalite SiO₂(101) with 4.9 single silanols per nm²", "series": ["Adsorption of compounds of Ti on α-cristobalite SiO₂(101) with 4.9 single silanols per nm², changing the ligands", "Adsorption of the compounds M(NEtMe)4 on α-cristobalite SiO₂(101) with 4.9 single silanols per nm², changing the central atom M", "Adsorption of Ti(NEtMe)4 on the metals, nitrides and oxides that meet in selective deposition, changing the surface"], "definition": "The energy of the slab with one adsorbate, less those of the relaxed clean slab and the free adsorbate, so that a negative one means binding. It has no zero-point, thermal or spin–orbit term.", "method": "Plane-wave PAW DFT, with a dipole correction and Gaussian smearing of 0.01 eV, extrapolated to none. r²SCAN+rVV10 relaxed the slabs at a cutoff of 570 eV with the Γ point. rev-vdW-DF2, RPBE-D3, HSE06-D3 and ωB97M-V are self-consistent single points on those structures, at 510 eV (570 for ωB97M-V). D3 is the dftd3 library's, with zero damping for RPBE and Becke–Johnson damping for HSE06. The free adsorbate is in a box, at Γ, relaxed from a conformer that the learned potential OrbMol chose. The DFT code's cutoffs are the middle of a smooth edge, and its single points have its search for lower electronic states. The slab's runs have no spin, and that with the adsorbate was tested for a magnetic state.", "slab": "The slab was cut from the bulk crystal, with two sheets of tetrahedra. Its lowest layers are held at the bulk's places, and their cut bonds are capped with H. Its top was annealed with the learned potential PET-MAD-S 1.6, and r²SCAN+rVV10 then chose among several forms. Its cell has 64 O, 32 Si and 16 H, and one adsorbate on one side, which is 0.61 per nm².", "search": "The learned potential PET-MAD with D3 and another learned potential proposed poses from 240 starts and 48 further moves. DFT took a few steps in 13 trials, and went on to relax 7. The search was for the whole molecule, and didn't look for its reactions, whose products may lie much lower. Starts were put in contact, so a barrier may lie between the gas and a structure here.", "known_errors": "Against 14 measured energies of small molecules on hydroxylated silica, r²SCAN+rVV10 failed our check. It missed them by 0.51 eV on average (95% of their mean), mostly binding too strongly, and changes between like cases by 0.30 eV (326%). The other methods' errors in the energies were 83% in rev-vdW-DF2, 78% in RPBE-D3, 101% in HSE06-D3 and 93% in ωB97M-V. All but one of those cases set a powder against the best site of a small patch of glass, which has deep hollows and strained Si. They leave out additions across a Si–O bond, by a rule made after the first results. On quartz, the one crystal, r²SCAN+rVV10's error was 5%. None of those adsorbates had Ti. In 76 adsorptions of molecules on silicon and, less often, its oxide and nitride, mostly weak ones, the mean differences from our values corrected to CCSD(T) were 8% (0.05 eV) for r²SCAN+rVV10, 10% for rev-vdW-DF2, 12% for ωB97M-V, 15% for RPBE-D3 and 17% for HSE06-D3. In 70 random cases, two searches that were at least as thorough as this one differed by over 0.05 eV in five (by up to 1.2 eV, or about 50%), and in a sixth only one of them found a minimum with the molecule whole. So a lower structure is missed in a few per cent or more. In 25 cases, 1.3 to 2 times the area moved the energy by 0.02 eV on average (1%), and 0.19 at most. In 27 cases on nine crystalline faces, a slab half as thick again moved it by 0.01 eV on average (1%) and 0.08 at most, but on rutile TiO₂(110) the thickness moved it by up to 0.3 eV (12%).", "adsorption_energy_eV": {"r²SCAN+rVV10": -1.26, "rev-vdW-DF2": -1.1, "RPBE-D3": -1.21, "HSE06-D3": -1.23, "ωB97M-V": -1.19}, "agreement": "The 5 functionals agree on the sign. They span 0.16 eV, or 13% of r²SCAN+rVV10's value.", "lower_product_from_another_start": {"about": "So in r²SCAN+rVV10 the whole adsorbate is at best metastable. The barrier to this wasn't calculated and may be high, and other products may lie lower.", "binding": "It has become C12H33N4Ti (with H from the slab, bonded to the surface's O). Within the slab 1 O–H bond opened.", "energy_from_the_same_zero_eV": {"r²SCAN+rVV10": -1.99, "rev-vdW-DF2": -1.72, "RPBE-D3": -1.81, "HSE06-D3": -1.85, "ωB97M-V": -1.96}}, "log10_of_the_desorption_rate_per_s": {"about": "Only an estimate, which takes the binding energy for the barrier. Its prefactor of 1e16 per second is assumed, and could be off by two or three powers of ten. Each 0.1 eV of error in the energy is about another, and r²SCAN+rVV10 mostly binds too strongly, so the true rate is probably higher, and may lie outside the range. A reaction may come first.", "150 °C": {"r²SCAN+rVV10": 1, "range_over_the_functionals": [1, 3]}, "300 °C": {"r²SCAN+rVV10": 5, "range_over_the_functionals": [5, 6]}}, "in_r²SCAN+rVV10": {"geometry": {"about": "A bond here is a distance within 0.4 Å of the sum of two covalent radii, or 0.3 Å with H.", "binding": "No atom of it is within bonding distance of the surface. It accepts 2 hydrogen bonds.", "hydrogen_bonds_ang": [{"surface O–H···N": 1.73}, {"surface O–H···N": 1.77}], "height_of_its_lowest_C_over_the_outermost_O_ang": 1.34, "its_most_changed_bonds_free_and_adsorbed_ang": {"Ti–N": [[1.911, 1.971], [1.911, 1.952], [1.917, 1.888], [1.919, 1.909]], "C–N": [[1.444, 1.465], [1.453, 1.471], [1.453, 1.469], [1.443, 1.456]]}, "largest_move_in_the_slab_but_for_H_ang": {"O": 0.33}, "shortest_distance_to_its_periodic_images_ang": 4.64}, "parts_of_the_energy_eV": {"straining_the_slab": 0.32, "straining_the_adsorbate": 0.26, "between_its_periodic_images_without_the_slab": -0.01, "joining_the_two_in_those_shapes": -1.83}, "rVV10's_term_within_the_whole_eV": -0.62, "bader_charges_e": {"net_on_the_adsorbate's_atoms": 0.16, "at_its_closest_bonds_before_and_after": {"surface H (which had bonds to 1 O)": [0.62, 0.62], "adsorbate N (which had bonds to 2 C and 1 Ti)": [-1.22, -1.22]}}, "dipole_of_the_free_adsorbate_debye": 0.1, "shift_of_the_vacuum_level_on_adsorption_eV": -1.02, "other_relaxed_structures": [{"binding": "No atom of it is within bonding distance of the surface. It accepts 1 hydrogen bond.", "energy_from_the_same_zero_eV": -1.18}], "structure": {"about": "In Å, from the slab's nearest atom, with z along the outward normal.", "cell_ang": [[12.857, 0.0, 0.0], [-2.052, 12.692, 0.0], [0.0, 0.0, 32.0]], "adsorbate": ["Ti 0.87 0.79 2.53", "C 1.24 -2.15 5.18", "C 1.96 -1.00 4.48", "N 1.16 0.21 4.32", "C 0.76 0.80 5.58", "H 1.01 -1.92 6.22", "H 0.30 -2.38 4.66", "H 1.87 -3.04 5.17", "H 2.28 -1.34 3.49", "H 2.88 -0.76 5.03", "H 0.28 1.76 5.42", "H 0.05 0.17 6.13", "H 1.63 0.96 6.24", "C -1.93 -1.70 0.87", "C -0.96 -1.33 1.99", "N 0.31 -0.78 1.51", "C 1.23 -1.82 1.07", "H -2.83 -2.17 1.27", "H -1.48 -2.40 0.17", "H -2.25 -0.82 0.31", "H -1.44 -0.60 2.65", "H -0.76 -2.22 2.61", "H 2.20 -1.38 0.84", "H 0.88 -2.33 0.16", "H 1.37 -2.59 1.84", "C -0.17 4.66 2.59", "C -0.07 3.32 3.31", "N -0.45 2.15 2.52", "C -1.82 2.14 2.08", "H 0.41 4.66 1.67", "H -1.20 4.90 2.33", "H 0.20 5.45 3.24", "H -0.70 3.36 4.22", "H 0.96 3.18 3.66", "H -2.02 1.28 1.45", "H -2.06 3.04 1.50", "H -2.52 2.11 2.93", "C 4.19 1.86 3.73", "C 3.84 1.08 2.46", "N 2.57 1.48 1.83", "C 2.65 2.84 1.28", "H 5.11 1.47 4.16", "H 4.34 2.92 3.52", "H 3.39 1.75 4.47", "H 3.79 0.02 2.69", "H 4.65 1.20 1.73", "H 1.77 3.05 0.67", "H 2.73 3.61 2.05", "H 3.54 2.94 0.63"], "nearest_atoms_of_the_slab": ["H 0.00 0.00 0.00", "H 2.96 0.72 0.29", "H 3.62 -1.94 -0.69", "H -2.79 3.49 -0.55", "H -0.30 2.62 -0.53", "O 3.39 0.34 -0.53", "O 0.55 -1.74 -2.29", "O -0.51 3.57 -0.54", "O 3.74 -2.89 -0.79", "O -0.14 0.47 -0.88", "O -0.58 -4.10 -1.79", "O 4.82 2.24 -1.80", "O -3.72 3.50 -0.83", "O -4.28 -0.88 -1.80", "O -1.79 -0.77 -2.63", "Si 3.57 1.21 -1.88", "Si 0.45 -3.29 -2.75", "O 2.24 2.08 -2.23", "Si -0.27 -0.34 -2.28", "O -5.68 -2.52 -0.36", "O 1.93 -3.90 -2.56", "Si -3.26 -0.13 -2.79", "Si -1.84 -5.11 -1.88", "O -3.16 -4.24 -2.24", "O 1.07 5.38 -1.79", "Si -0.18 4.37 -1.92", "O -2.13 -5.83 -0.46", "O -3.12 1.44 -2.41"]}}, "orbital_levels_from_the_vacuum_eV": {"about": "A thin slab's edges differ from a thick crystal's, and may be those of either face. An empty level within 1.2 eV of the vacuum is left out.", "r²SCAN+rVV10": {"clean_slab_over_the_whole_zone": {"highest_filled": -8.31, "lowest_empty": -1.59}, "free_adsorbate": {"highest_filled": -4.68, "lowest_empty": -1.36}, "with_the_adsorbate_on_the_mesh": {"highest_filled": -5.03, "lowest_empty": -1.76, "shares_of_those_on_the_adsorbate": [0.93, 0.99]}}, "HSE06": {"clean_slab_over_the_whole_zone": {"highest_filled": -9.17, "lowest_empty": -1.4}, "free_adsorbate": {"highest_filled": -5.32}, "with_the_adsorbate_on_the_mesh": {"highest_filled": -5.65, "lowest_empty": -1.28, "shares_of_those_on_the_adsorbate": [0.93, 0.99]}}}, "runs_below": "They are those on the slab with its adsorbate, and any that ran out of memory. The references' had like inputs, and are left out with their warnings. The first steps were stopped after six on purpose, which the DFT code can call a failure.", "run_times": ["relaxations with a learned potential, and not DFT (161 atoms): 73 s on one shared H100.", "search for poses with the learned potential PET-MAD-S 1.6.0 and D3 (161 atoms): 3,186 s on 16 vCPUs (AMD EPYC).", "r²SCAN+rVV10 first steps from several poses in the DFT code, 4 runs (161 atoms): 259 to 495 s each on 8 vCPUs (AMD EPYC).", "r²SCAN+rVV10 relaxation, 7 runs (161 atoms): 156 to 1,747 s each on 8 vCPUs (AMD EPYC, Intel Xeon).", "run in the DFT code that needed more memory, 3 runs: 227 to 336 s each on 8 vCPUs (AMD EPYC).", "r²SCAN+rVV10 single point, 3 runs (161 atoms): 166 to 222 s each on 16 vCPUs (AMD EPYC, Intel Xeon).", "rev-vdW-DF2 and RPBE single points, 2 runs (161 atoms): 73 to 77 s each on 8 vCPUs (AMD EPYC).", "HSE06 single point, 2 runs (161 atoms): 15 to 24 s each on one H200.", "ωB97M-V single point, 2 runs (161 atoms): 28 to 33 s each on one H200."]}